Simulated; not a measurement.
{"formula": "SrSc2Se4", "space_group": "Cmcm", "property": "band gap under pressure", "method": {"name": "r²SCAN+rVV10, from cells of slightly less and more volume with the shape and atoms relaxed, at 0 K", "program": "dft", "known_error": "In our tests of r²SCAN on nine mostly stiff crystals without moments, the gap's dE/d ln V was on average 1.0 eV from the measured one and its dE/dP 7 meV per GPa, though a soft crystal's error per GPa can be many times that."}, "caution": "The crystal's structure or ground state is in some doubt; see the notes after the results.", "values": {"gap_slope_with_pressure_meV_per_GPa": -48.0, "gap_slope_with_log_volume_eV": 3.12, "least_direct_gap_slope_with_log_volume_eV": 2.17, "hydrostatic_bulk_modulus_GPa": 65.1}, "structure": {"cell": {"a": 3.958, "b": 12.882, "c": 13.45}, "sites": [["Sr", "4c", 0, 0.1108, 0.25], ["Sc", "8f", 0, 0.3652, 0.067], ["Se", "4a", 0, 0, 0], ["Se", "4c", 0, 0.4346, 0.25], ["Se", "8f", 0, 0.2689, 0.6115]], "relaxed_in": "r²SCAN+rVV10", "starting_structure": "a calculated one from the Alexandria database"}, "ground_state": {"method": "r²SCAN+rVV10", "program": "dft", "energy_above_hull_meV_per_atom": 29, "band_gap_eV": 0.85, "magnetic_order": "none"}, "notes_on_the_results": {"notes": ["With 2% less and more volume (steps of 0.02 in ln V), and the shape and atoms relaxed, the pressure changes by +1.35 and −1.25 GPa, which is a bulk modulus of 65.1 GPa. Each 1% of volume changes a by 0.30%, b by 0.35% and c by 0.35%.", "The r²SCAN+rVV10 gap changes by −64 meV when squeezed and by +61 meV when stretched, so dE/d ln V is 3.12 eV and dE/dP is −48.0 meV per GPa.", "The least direct gap changes by −45 meV when squeezed and by +42 meV when stretched, so its dE/d ln V is 2.17 eV and its dE/dP is −33.4 meV per GPa.", "The remaining notes are on the crystal's structure and ground state.", "The crystal lies 29 meV per atom above another structure of this formula, one built by analogy with a form of SrLu₂Se₄, in space group Pnma.", "At its size, the gap in r²SCAN+rVV10 is typically 20 to 40% too narrow, by our tests, and can be under half the real one."]}, "run_times": {"this_property": ["r²SCAN+rVV10 relaxation in a fixed cell, 6 runs (14 atoms, 180 k-points): from 18 s (2 steps) to 43 s (4 steps) on 16 vCPUs (Intel Xeon), summing to 3.0 min.", "r²SCAN+rVV10 single point with band energies, 3 runs (14 atoms, 80 k-points, bands at 32 k-points): 6 to 11 s each on 16 vCPUs, summing to 23 s.", "Together these used 54 vCPU-minutes."]}}